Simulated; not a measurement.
{"formula": "Cu2O(AsO4)", "space_group": "Pnnm", "property": "orbital make-up of the electronic states", "method": {"name": "r²SCAN, with Löwdin's projections of the states", "program": "our DFT code", "known_error": "In our tests on 61 crystals, our DFT code and VASP agreed within 0.05 eV on a centre and 1 point on a share nine times in ten, but another choice of orbitals often changes a share by 10 to 60% of itself, and typically moves a centre by 0.1 eV, or by 0.3 for an early metal's d and 0.7 for a metal's p."}, "notes": ["Our DFT code projects the states on free atoms' orbitals, made orthogonal by Löwdin's method, and our own script averages over energy, so counts and shares are approximate.", "A shell's centre is the mean energy of the middle 80% of its filled states, over all its element's atoms, and its marks are the means around their 10% and 90% points. Its count includes its share of the bonds, so a formally empty shell has one too.", "What a shell has below the lowest energy that is counted, as in the 2s bands of N, O and F, is left out, so its count can be short.", "Energies are from the Fermi level, and states are counted down to −12 eV, or −17 for As 4s. A shell may have gaps between its marks, so its centre is a mean and needn't be a level. Weight in a distant band can pull a mark far out, and the centre too.", "Densities of states are of both spins, and are converged to about 5%, except beside narrow peaks and in dips. Those at the Fermi level are averaged over about 0.1 eV, so beside a steep edge they take in its tail.", "The rest of the states lies in shells that aren't named, such as most elements' outer s, or in no orbital, as between the atoms. Most metals' empty p shells aren't projected on, so their neighbours' counts and shares take in part of that weight.", "The remaining notes are on the crystal's structure and ground state.", "Without a U, r²SCAN can turn an insulating oxide or halide with moments into a metal.", "r²SCAN can give a metal moments that are too large, or that the real one lacks, and can choose the wrong order."], "caution": "The crystal's structure or ground state is in some doubt; see the notes after the results.", "values": {"filled_shells": {"Cu 3d": {"electrons_per_atom": 9.1, "centre_eV": -2.6, "lower_mark_eV": -5.2, "upper_mark_eV": -0.7}, "As 4s": {"electrons_per_atom": 0.5, "centre_eV": -9.61, "lower_mark_eV": -10.1, "upper_mark_eV": -6.2}, "As 4p": {"electrons_per_atom": 1.2, "centre_eV": -5.7, "lower_mark_eV": -7.2, "upper_mark_eV": -2.4}, "O 2p": {"electrons_per_atom": 5.0, "centre_eV": -3.65, "lower_mark_eV": -6.9, "upper_mark_eV": -0.9}}, "states_at_the_fermi_level_per_eV_per_atom": 0.33, "mean_states_per_eV_per_atom_in_ranges_from_the_fermi_level": {"−1.5 to 0 eV": 0.77, "−0.3 to 0 eV": 0.46, "0 to 0.3 eV": 0.2, "0 to 1.5 eV": 0.21}, "shares_at_the_fermi_level_percent": {"Cu 3d": 51, "O 2p": 45, "As 4p": 1, "the rest": 3}, "states_at_the_fermi_level_per_eV_per_atom_of_its_element": {"Cu 3d": 0.67, "As 4s": 0.002, "As 4p": 0.018, "O 2p": 0.24}}, "structure": {"cell": {"a": 8.163, "b": 8.74, "c": 5.723}, "sites": [["Cu", "4e", 0, 0, 0.2465], ["Cu", "4g", 0.3507, 0.1106, 0], ["As", "4g", 0.2653, 0.7493, 0], ["O", "4g", 0.1277, 0.068, 0], ["O", "4g", 0.3652, 0.575, 0], ["O", "4g", 0.4086, 0.891, 0], ["O", "8h", 0.152, 0.7629, 0.2438]], "relaxed_in": "r²SCAN", "starting_structure": "a calculated one from the Materials Project"}, "ground_state": {"method": "r²SCAN", "program": "our DFT code", "energy_above_hull_meV_per_atom": 43, "magnetic_order": "antiferromagnetic"}, "notes_on_the_results": {"notes": ["Within 1.5 eV of the Fermi level the density of states, per eV and atom and averaged over about 0.1 eV, is highest (1.17) at −0.55 eV. Within 1.5 eV of the Fermi level it is lowest (0.082) at +0.60 eV.", "The remaining notes are on the crystal's structure and ground state.", "Another structure of this formula, one from the Materials Project in space group P2_1/c, lies 5 meV per atom below the crystal."]}, "run_times": {"this_property": ["Our DFT code, r²SCAN single point with density of states (32 atoms, 120 k-points, 768-point k-mesh for the density of states, spin-polarised): 12 min on 16 vCPUs (AMD EPYC)."]}}